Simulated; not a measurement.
{"formula": "Pb3Te2I2", "space_group": "C2/m", "property": "refractive index and optical absorption", "method": {"name": "r²SCAN with spin–orbit coupling, by independent particles, with the shift that would give HSE06's gap without the coupling, and without excitons, local fields or phonons", "program": "dft", "known_error": "In our tests it missed 15 measured gaps of compounds of Tl, Pb or Bi by 0.4 eV on average, mostly too low, and eight refractive indices were 4% too high."}, "notes": ["Each transition is smeared by 0.1 eV, which limits how well an onset is placed.", "In our tests on five halides of Tl or Pb, HSE06's gap with the coupling was 0.4 to 1.0 eV narrower than the measured one.", "The remaining notes are on the crystal's structure and ground state.", "Without spin–orbit coupling, the gap in r²SCAN+rVV10 of a compound of Pb, Bi or Po can be far wider than the real one, as it is in PbTe and Bi₂Te₃.", "With spin–orbit coupling a gap in r²SCAN+rVV10 is usually too narrow, so it needn't be nearer the real one than the gap without."], "values": {"refractive_index_at_long_wavelengths": 3.72, "electronic_permittivity": 13.9, "refractive_index_at_589_nm": 4.44, "refractive_index_at_589_nm_by_polarisation": {"at 30° from a": 4.18, "along b": 4.66, "at 21° from c": 4.51}, "birefringence_at_long_wavelengths": 0.843, "birefringence_at_589_nm": 0.48, "abbe_number": null, "onset_of_direct_absorption_at_1_per_μm_eV": 0.86, "onset_above_band_gap_eV": 0.07, "onset_of_direct_absorption_at_10_per_μm_eV": 1.61, "direct_absorption_at_589_nm_per_μm": 48, "efficiency_of_an_ideal_solar_cell_0.5_μm_thick_by_direct_absorption_percent": 23.9}, "structure": {"cell": {"a": 15.104, "b": 4.577, "c": 7.922, "beta": 98.75}, "sites": [["Pb", "2a", 0, 0, 0], ["Pb", "4i", 0.2554, 0, 0.7725], ["Te", "4i", 0.374, 0, 0.1263], ["I", "4i", 0.1162, 0, 0.3774]], "relaxed_in": "r²SCAN+rVV10", "starting_structure": "a calculated one from the Alexandria database"}, "ground_state": {"method": "r²SCAN+rVV10", "program": "dft", "energy_above_hull_meV_per_atom": 27, "magnetic_order": "none"}, "notes_on_the_results": {"notes": ["Every transition is moved up by 0.17 eV, which without the coupling would make the least direct gap 1.69 eV, as in HSE06. The coupling narrows r²SCAN's least direct gap by 0.84 eV, to 0.69 eV, which the shift makes 0.86 eV. It narrows r²SCAN's band gap by 0.86 eV, and the same change turns the 1.65 eV in HSE06 into 0.79 eV.", "Some polarisation reaches 1 per μm at 0.86 eV, and at 1.47 eV all of them do, a spread of 0.62 eV. The first polarisation lies along b and the last nearly perpendicular to the ab plane, 90° apart.", "Up to 8 eV, the mean ε₂, smoothed by 0.1 eV, has peaks of 19 at 2.1 eV and 17 at 2.9 eV.", "Light of 589 nm lies above the direct gap, so the index there is the real part of a complex one, which we haven't tested and which can change fast with the wavelength. The mean index doesn't rise from 656 nm to 486, where it is 4.82 and 3.67, so it has no Abbe number.", "Sunlight (AM1.5G) offers 55.4 mA/cm² above the band gap of 0.79 eV, of which a film 500 nm thick on a mirror, with no reflection at its front, absorbs 51.8 by direct transitions. With only the radiative loss of a perfect absorber with that gap, a film's efficiency would be 23.9%.", "Without the coupling, by the same functional and shift, absorption would reach 1 per μm at 1.77 eV, which is 0.12 eV above its band gap of 1.65 eV; the spread between polarisations would be 0.53 eV; at 589 nm the absorption would be 9.1 per μm and the index 4.52; a film's efficiency would be 25.4%."]}, "run_times": {"this_property": ["r²SCAN single point, 2 runs (7 atoms): 8 s (36 k-points) and 16 s (128 k-points) on 4 vCPUs (Intel Xeon).", "r²SCAN single point with band energies, 4 runs (7 atoms, 36 k-points): from 10 s (bands at 10 k-points) to 21 s (bands at 60 k-points) on 4 vCPUs (Intel Xeon), summing to 57 s.", "HSE06 single point with band energies (7 atoms, 72 k-points, bands at 5 k-points): 45 s on 16 vCPUs (Intel Xeon).", "r²SCAN+SOC single point with band energies (7 atoms, 36 k-points, with a search for the band edges over many further k-points): 13 s on 16 vCPUs (Intel Xeon).", "r²SCAN+SOC single point with independent-particle optics (7 atoms, 225 k-points, 1,800-point k-mesh for the optics, 200 bands): 8.5 min on 16 vCPUs (Intel Xeon).", "r²SCAN single point with independent-particle optics (7 atoms, 225 k-points, 1,800-point k-mesh for the optics, 100 bands): 2.2 min on 16 vCPUs (Intel Xeon).", "r²SCAN single point with independent-particle optics (7 atoms, 72 k-points, 36-point k-mesh for the optics, 100 bands, k·p interpolation between the k-points): 59 s on 4 vCPUs (Intel Xeon).", "Together these used 3.3 vCPU-hours."]}}